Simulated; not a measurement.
{"formula": "Sr2IrCu3Ge4", "space_group": "P-4m2", "property": "electric field gradients and quadrupole couplings", "method": {"name": "r²SCAN", "program": "dft", "known_error": "These runs use's own PAW data, which differ from the ground state's."}, "notes": ["The gradients are for atoms at rest. Vzz is the tensor's principal value of largest size. A coupling is the size of eQVzz/h, for the isotope's tabulated quadrupole moment Q (Stone, IAEA, INDC(NDS)-0833, 2021). A site's number counts its element's sites in the structure's order.", "Spin–orbit coupling is left out, which can move the gradients at and beside Ir. In our tests it moved some heavy elements' by next to nothing, and Bi's in Bi₂Se₃ by over half."], "caution": "Some of these results are doubtful; see the notes after them.", "structure": {"cell": {"a": 4.245, "c": 10.289}, "sites": [["Sr", "2g", 0, 0.5, 0.2526], ["Ir", "1a", 0, 0, 0], ["Cu", "1b", 0.5, 0.5, 0], ["Cu", "2g", 0, 0.5, 0.6292], ["Ge", "1c", 0.5, 0.5, 0.5], ["Ge", "1d", 0, 0, 0.5], ["Ge", "2g", 0, 0.5, 0.8747]], "relaxed_in": "r²SCAN", "starting_structure": "a calculated one from the Alexandria database"}, "values": {"sites": {"Sr": {"Vzz_1e21_V_per_m2": -1.07, "asymmetry": 0.96, "isotope": "87Sr", "quadrupole_coupling_size_MHz": 7.86, "highest_NQR_line_MHz": 1.21}, "Ir": {"Vzz_1e21_V_per_m2": -6.08, "asymmetry": 0.0, "Vzz_axis": "along c", "isotope": "191Ir", "quadrupole_coupling_size_MHz": 120, "highest_NQR_line_MHz": 59.9}, "Cu1": {"Vzz_1e21_V_per_m2": 3.13, "asymmetry": 0.0, "isotope": "63Cu", "quadrupole_coupling_size_MHz": 16.6, "highest_NQR_line_MHz": 8.32}, "Cu2": {"Vzz_1e21_V_per_m2": null}, "Ge1": {"Vzz_1e21_V_per_m2": -12.6, "asymmetry": 0.0, "isotope": "73Ge", "quadrupole_coupling_size_MHz": 59.9, "highest_NQR_line_MHz": 9.98}, "Ge2": {"Vzz_1e21_V_per_m2": -12.3, "asymmetry": 0.0, "isotope": "73Ge", "quadrupole_coupling_size_MHz": 58.3, "highest_NQR_line_MHz": 9.72}, "Ge3": {"Vzz_1e21_V_per_m2": -3.68, "asymmetry": 0.86, "isotope": "73Ge", "quadrupole_coupling_size_MHz": 17.5, "highest_NQR_line_MHz": 2.73}}}, "ground_state": {"method": "r²SCAN", "program": "dft", "energy_above_hull_meV_per_atom": 67, "magnetic_order": "none"}, "notes_on_the_results": {"notes": ["In 10²¹ V/m², Vzz comes out as −0.29 (asymmetry 0.55) at Cu2. That isn't given as a value, since it changes much with the k-points.", "At Ir, a coarser mesh of k-points changes the gradient by 7%.", "By Löwdin's projections in the DFT code, Ir's d orbitals hold 8.11 electrons, and dxy + dx²−y² − (dxz + dyz)/2 − dz² is −0.18, with z along the axis of Vzz. These counts move charge from anions to cations, so they compare only between sites with like neighbours, and to about 0.03 electron. A positive imbalance makes Vzz more positive, but uneven p orbitals, which aren't counted, often outweigh it.", "The gradient at Ir is less sure than the known error says.", "At Sr, Cu1, Ge1, Ge2 and Ge3, a coarser mesh of k-points may change the gradient by up to a quarter, or by 0.04 × 10²¹ V/m² where it is small.", "Where the asymmetry is near 1, Vzz's sign and axis say little."]}, "run_times": {"this_property": ["r²SCAN single point with electric field gradients (10 atoms, 2,250 k-points): 2.7 min on 4 vCPUs (Intel Xeon).", "r²SCAN single point with electric field gradients on a coarser k-mesh as a check (10 atoms, 968 k-points): 52 s on 4 vCPUs (Intel Xeon).", "r²SCAN single point (10 atoms, 486 k-points): 60 s on 4 vCPUs (AMD EPYC).", "Together these used 18 vCPU-minutes."]}}